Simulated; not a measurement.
{"formula": "LaInWO6", "space_group": "P-31c", "property": "effective masses", "method": {"name": "r²SCAN without spin–orbit coupling or phonons, as the bare bands' conductivity masses, averaged over each edge's carriers at 300 K", "program": "The DFT code and BoltzTraP2 26.3.1", "known_error": "We have no test on bands as narrow as its holes', whose masses depend strongly on the functional, and whose real carriers often hop as small polarons, while in our tests the electrons' masses of 12 semiconductors were 8% off HSE06's."}, "notes": ["A carrier's mass is the harmonic mean over directions.", "The distance to the next band is the least at one k-point, among the states within 0.1 eV of the edge.", "Spin–orbit coupling on its heavy atoms can change the masses markedly.", "Coordinates of k are in the reciprocal axes of the conventional cell.", "The remaining notes are on the crystal's structure and ground state.", "In a wide-gap oxide of Ti, V, Nb, Ta, Mo or W, the gap in r²SCAN is typically 0 to 15% below the measured edge of absorption, by our tests."], "caution": "Some of these results are doubtful; see the notes after them.", "structure": {"cell": {"a": 5.408, "c": 10.158}, "sites": [["La", "2b", 0, 0, 0], ["In", "2c", "1/3", "2/3", 0.25], ["W", "2d", "2/3", "1/3", 0.25], ["O", "12i", 0.0318, 0.3835, 0.6419]], "relaxed_in": "r²SCAN", "starting_structure": "a calculated one from the Alexandria database"}, "values": {"electron_mass_mₑ": 0.87, "electron_masses_by_direction_mₑ": {"in the ab plane": 0.64, "along c": 2.9}, "electron_density_of_states_mass_mₑ": 0.99, "effective_density_of_conduction_states_at_300_K_per_cm3": 2.5e+19, "conduction_bottom_at": "Γ", "distance_to_the_next_conduction_band_eV": 0.03, "hole_mass_mₑ": 5.1, "hole_masses_by_direction_mₑ": {"in the ab plane": 6.1, "along c": 3.8}, "hole_density_of_states_mass_mₑ": 7.2, "effective_density_of_valence_states_at_300_K_per_cm3": 4.9e+20, "valence_top_at": "near k = (0.34, 0.31, 0.48)", "distance_to_the_next_valence_band_eV": 0.0}, "ground_state": {"method": "r²SCAN", "program": "dft", "energy_above_hull_meV_per_atom": 97, "magnetic_order": "none"}, "notes_on_the_results": {"notes": ["A check of the slopes at some points suggests that the interpolation makes the holes about 9% too heavy."]}, "run_times": {"this_property": ["r²SCAN single point with band energies, 2 runs (18 atoms, 48 k-points): 14 s (bands at 1 k-point) and 15 s (bands at 35 k-points) on 4 vCPUs (AMD EPYC).", "r²SCAN single point with band energies, 4 runs (18 atoms, 48 k-points): from 15 s (bands at 216 k-points) to 28 s (bands at 320 k-points) on 16 vCPUs (AMD EPYC), summing to 84 s.", "BoltzTraP2, band interpolation and Boltzmann transport (18 atoms, 8 bands, 433 irreducible k-points): 8 s on 4 vCPUs (AMD EPYC).", "Together these used 25 vCPU-minutes."]}}